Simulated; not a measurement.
{"formula": "LaIrAuGa2", "space_group": "P4/nmm", "property": "plasma frequency and Fermi velocity", "method": {"name": "r²SCAN", "program": "The DFT code and BoltzTraP2 26.3.1", "known_error": "In our tests on 28 metals, its plasma frequencies missed the measured ones by 13% in the median and were mostly too high, most of all in the magnets Fe and FeSn, at 1.7 and 2.6 times the measured."}, "notes": ["BoltzTraP2 interpolated the bands from 660 irreducible k-points. The sums over the Fermi surface are at 300 K, without spin–orbit coupling. The plasma frequency is Drude's, unscreened. All electrons are taken to have one mean free path λ, which isn't calculated. Correlations that make electrons heavier are left out."], "values": {"plasma_frequency_eV": 4.26, "rms_fermi_velocity_1e5_m_per_s": 4.66, "resistivity_times_mean_free_path_1e-16_ohm_m2": 13.4, "lowest_plasma_frequency_eV": 2.68, "highest_plasma_frequency_eV": 4.86, "resistivity_times_mean_free_path_along_best_axis_1e-16_ohm_m2": 10.4, "resistivity_times_mean_free_path_along_worst_axis_1e-16_ohm_m2": 31.7}, "structure": {"origin_choice": 2, "cell": {"a": 4.353, "c": 10.527}, "sites": [["La", "2c", 0.25, 0.25, 0.2635], ["Ir", "2c", 0.25, 0.25, 0.626], ["Au", "2a", 0.75, 0.25, 0], ["Ga", "2b", 0.75, 0.25, 0.5], ["Ga", "2c", 0.25, 0.25, 0.8593]], "relaxed_in": "r²SCAN", "starting_structure": "a calculated one from the Open Quantum Materials Database"}, "ground_state": {"method": "r²SCAN", "program": "dft", "energy_above_hull_meV_per_atom": 27, "magnetic_order": "none"}, "notes_on_the_results": {"notes": ["The plasma frequency is 4.86 eV in the ab plane and 2.68 along c, with a root mean square of 4.26. On their own k-mesh, these sums have 0.64 states per eV and atom at the Fermi level.", "The resistivity times λ is 10.4 × 10⁻¹⁶ Ω m² in the ab plane and 31.7 along c, with a harmonic mean of 13.4."]}, "run_times": {"this_property": ["r²SCAN single point with band energies (10 atoms, 256 k-points, bands at 50 k-points): 20 s on 4 vCPUs (AMD EPYC).", "r²SCAN single point with band energies, 6 runs (10 atoms, 256 k-points): from 10 s (bands at 115 k-points) to 23 s (bands at 660 k-points) on 16 vCPUs (AMD EPYC), summing to 93 s.", "BoltzTraP2, band interpolation and Boltzmann transport, 4 runs (10 atoms, 9 bands): from 4 s (50 irreducible k-points) to 7 s (660 irreducible k-points) on 4 vCPUs (AMD EPYC), summing to 19 s.", "Together these used 27 vCPU-minutes."]}}